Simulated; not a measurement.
{"formula": "Ti2Mn3Al", "space_group": "P4/mmm", "property": "orbital make-up of the electronic states", "method": {"name": "r²SCAN, with Löwdin's projections of the states", "program": "our DFT code", "known_error": "In our tests on 61 crystals, our DFT code and VASP agreed within 0.05 eV on a centre and 1 point on a share nine times in ten, but another choice of orbitals often changes a share by 10 to 60% of itself, and typically moves a centre by 0.1 eV, or by 0.3 for an early metal's d and 0.7 for a metal's p."}, "notes": ["Our DFT code projects the states on free atoms' orbitals, made orthogonal by Löwdin's method, and our own script averages over energy, so counts and shares are approximate.", "A shell's centre is the mean energy of the middle 80% of its filled states, over all its element's atoms, and its marks are the means around their 10% and 90% points. Its count includes its share of the bonds, so a formally empty shell has one too.", "Energies are from the Fermi level, and states are counted down to −12 eV, or −17 for Ti 3d and Al 3p. A shell may have gaps between its marks, so its centre is a mean and needn't be a level. Weight in a distant band can pull a mark far out, and the centre too.", "Densities of states are of both spins, and are converged to about 5%, except beside narrow peaks and in dips. Those at the Fermi level are averaged over about 0.1 eV, so beside a steep edge they take in its tail.", "The rest of the states lies in shells that aren't named, such as most elements' outer s, or in no orbital, as between the atoms. Most metals' empty p shells aren't projected on, so their neighbours' counts and shares take in part of that weight.", "The remaining notes are on the crystal's structure and ground state.", "r²SCAN can give a metal moments that are too large, or that the real one lacks, and can choose the wrong order.", "r²SCAN's large moments on Mn made several metals' volumes over 5% too large in our tests."], "structure": {"cell": {"a": 3.155, "c": 8.796}, "sites": [["Ti", "2g", 0, 0, 0.1736], ["Mn", "1c", 0.5, 0.5, 0], ["Mn", "2h", 0.5, 0.5, 0.3333], ["Al", "1b", 0, 0, 0.5]], "relaxed_in": "r²SCAN", "starting_structure": "a calculated one from the Alexandria database"}, "values": {"filled_shells": {"Ti 3d": {"electrons_per_atom": 3.0, "centre_eV": -1.6, "lower_mark_eV": -3.4, "upper_mark_eV": -0.3}, "Mn 3d": {"electrons_per_atom": 5.8, "centre_eV": -2.39, "lower_mark_eV": -3.7, "upper_mark_eV": -0.7}, "Al 3p": {"electrons_per_atom": 2.6, "centre_eV": -3.43, "lower_mark_eV": -6.7, "upper_mark_eV": -0.8}}, "states_at_the_fermi_level_per_eV_per_atom": 0.76, "mean_states_per_eV_per_atom_in_ranges_from_the_fermi_level": {"−1.5 to 0 eV": 0.88, "−0.3 to 0 eV": 0.89, "0 to 0.3 eV": 0.68, "0 to 1.5 eV": 0.76}, "shares_at_the_fermi_level_percent": {"Mn 3d": 43, "Ti 3d": 38, "Al 3p": 7, "the rest": 13}, "states_at_the_fermi_level_per_eV_per_atom_of_its_element": {"Ti 3d": 0.86, "Mn 3d": 0.65, "Al 3p": 0.31}}, "ground_state": {"method": "r²SCAN", "program": "our DFT code", "energy_above_hull_meV_per_atom": 46, "magnetic_order": "antiferromagnetic"}, "notes_on_the_results": {"notes": ["Within 1.5 eV of the Fermi level the density of states, per eV and atom and averaged over about 0.1 eV, is highest (1.20) at −0.60 eV. It stays above half of that from −1.43 to +0.28 eV. Within 1.5 eV of the Fermi level it is lowest (0.59) at +0.35 eV."]}, "run_times": {"this_property": ["Our DFT code, r²SCAN single point with density of states (12 atoms, 363 k-points, 1,764-point k-mesh for the density of states, spin-polarised): 61 s on 16 vCPUs (Intel Xeon)."]}}